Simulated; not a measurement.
{"formula": "KSrUCl6", "space_group": "P-31c", "property": "effective masses", "method": {"name": "r²SCAN+U without spin–orbit coupling or phonons, as the bare bands' conductivity masses, averaged over each edge's carriers at 300 K", "program": "The DFT code and BoltzTraP2 26.3.1"}, "notes": ["A carrier's mass is the harmonic mean over directions.", "The distance to the next band is the least at one k-point, among the states within 0.1 eV of the edge.", "A density-of-states mass is that of one band with both spins which would hold as many carriers.", "Spin–orbit coupling splits a degenerate valence top, and can make the holes' density-of-states mass lighter.", "The moments are held in their order, which a real crystal may have lost at 300 K. Another order, even of nearly the same energy, can halve or double a heavy mass.", "Values are capped at 50 mₑ. A heavier mass is only rough, and the interpolation's noise can make it far too light.", "These masses can depend strongly on the U, and with the same U two codes differed by a quarter in one of our tests. Real carriers in such a crystal may hop as small polarons, which are left out.", "In reality an actinide's 5f bands are much changed by spin–orbit coupling and by correlation, which are left out, so the figures for any edge that is made of them are only a rough guide.", "Coordinates of k are in the reciprocal axes of the conventional cell.", "The remaining notes are on the crystal's structure and ground state.", "The ground state's moments on uranium are the spins alone, without the orbital moments that spin–orbit coupling brings. The real moments on uranium, and their order, may be quite different, or they may vanish.", "In our tests on UO₂, CeO₂ and CeF₃, the gap in r²SCAN+U was about 1 to 3 eV too narrow (against the measured gaps in Chen and Kaltsoyannis, J. Phys. Chem. C 126, 11426, 2022; Lukens et al., Chemical Science, 2023; and Itoh et al., Journal of Luminescence, 2009).", "With spin–orbit coupling a gap in r²SCAN+U is usually too narrow, so it needn't be nearer the real one than the gap without.", "r²SCAN+U can choose the wrong magnetic order, or give one to a crystal that really has none."], "caution": "Some of these results are doubtful; see the notes after them.", "values": {"electron_mass_mₑ": 21, "electron_masses_by_direction_mₑ": {"in the ab plane": 18, "along c": 30}, "electron_density_of_states_mass_mₑ": 9.1, "effective_density_of_conduction_states_at_300_K_per_cm3": 6.9e+20, "conduction_bottom_at": "M", "distance_to_the_next_conduction_band_of_its_spin_eV": 0.0, "distance_to_the_conduction_bottom_of_the_other_spin_eV": 0.39, "hole_mass_mₑ": "over 50", "hole_masses_by_direction_mₑ": {"in the ab plane": "over 50", "along c": "over 50"}, "hole_density_of_states_mass_mₑ": 39, "effective_density_of_valence_states_at_300_K_per_cm3": 6.2e+21, "valence_top_at": "near k = (0.67, −0.33, 0.17)", "distance_to_the_next_valence_band_of_its_spin_eV": 0.0, "distance_to_the_valence_top_of_the_other_spin_eV": "over 3"}, "structure": {"cell": {"a": 7.466, "c": 12.885}, "sites": [["K", "2b", 0, 0, 0], ["Sr", "2c", "1/3", "2/3", 0.25], ["U", "2d", "2/3", "1/3", 0.25], ["Cl", "12i", 0.0121, 0.3664, 0.6317]], "relaxed_in": "r²SCAN+U (U = 1 eV on uranium)", "starting_structure": "a calculated one from the Alexandria database"}, "ground_state": {"method": "r²SCAN+U", "program": "dft", "energy_above_hull_meV_per_atom": 55, "magnetic_order": "ferromagnetic", "kind_of_order_is_decided_in_this_method": false}, "notes_on_the_results": {"notes": ["The valence band comes within 0.02 eV of its top at M too.", "Holes, whose edge lies at a point near k = (0.67, −0.33, 0.17): 490 mₑ in the ab plane and 1400 along c, with a harmonic mean of 630. Their band comes within 0.02 eV of that edge at M, where the gap counts as direct. Their density-of-states mass, that of one band with both spins which would hold as many carriers as all their valleys do, is 39.3 mₑ. Two bands of one spin meet at the edge, to within 5 meV. The other spin's edge lies about 3.29 eV lower.", "The interpolation failed our checks on a uniform k-mesh of 144 points, so these masses are from one of 320, with any finer points near the band edges.", "A check of the slopes at some points suggests that the interpolation makes the holes about 10% too heavy.", "The remaining notes are on the crystal's structure and ground state.", "The magnetic order is undecided, since the lowest states are too close to rank with confidence. The spins lie 7.5 Å or more apart and hardly couple, so they would be paramagnetic at all but the lowest temperatures."], "on_the_method": {"known_error": "We have no test on magnets or on bands as narrow as its electrons' and holes', whose masses depend strongly on the functional and the U, and whose real carriers often hop as small polarons."}}, "run_times": {"this_property": ["r²SCAN+U single point with band energies, 9 runs (18 atoms, 75 k-points, spin-polarised): from 21 s (bands at 1 k-point) to 5.6 min (bands at 320 k-points) on 16 vCPUs (Intel Xeon), summing to 25 min.", "BoltzTraP2, band interpolation and Boltzmann transport, 2 runs (18 atoms, 19 bands): 5 s (33 irreducible k-points) and 5 s (115 irreducible k-points) on 4 vCPUs (AMD EPYC).", "Together these used 6.6 vCPU-hours."]}}